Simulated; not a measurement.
{"formula": "La3AuAl3Sn2", "space_group": "P-62m", "property": "orbital make-up of the electronic states", "method": {"name": "r²SCAN, with Löwdin's projections of the states", "program": "our DFT code", "known_error": "In our tests on 61 crystals, our DFT code and VASP agreed within 0.05 eV on a centre and 1 point on a share nine times in ten, but another choice of orbitals often changes a share by 10 to 60% of itself, and typically moves a centre by 0.1 eV, or by 0.3 for an early metal's d and 0.7 for a metal's p."}, "notes": ["Our DFT code projects the states on free atoms' orbitals, made orthogonal by Löwdin's method, and our own script averages over energy, so counts and shares are approximate.", "A shell's centre is the mean energy of the middle 80% of its filled states, over all its element's atoms, and its marks are the means around their 10% and 90% points. Its count includes its share of the bonds, so a formally empty shell has one too.", "Energies are from the Fermi level, and states are counted down to −12 eV, or −17 for La 5d, Al 3p, Sn 5s and Sn 5p. A shell may have gaps between its marks, so its centre is a mean and needn't be a level. Weight in a distant band can pull a mark far out, and the centre too.", "Densities of states are of both spins, and are converged to about 5%, except beside narrow peaks and in dips. Those at the Fermi level are averaged over about 0.1 eV, so beside a steep edge they take in its tail.", "The rest of the states lies in shells that aren't named, such as most elements' outer s, or in no orbital, as between the atoms. Most metals' empty p shells aren't projected on, so their neighbours' counts and shares take in part of that weight.", "The d shell of La is wide enough to take in part of the neighbours' states, so its weight in the filled states and at the Fermi level can be too high.", "The f shell of La is empty in the free atom, so its count is mixed in from other states, and its weight in the filled states and at the Fermi level depends much on the projection.", "These states are calculated without spin–orbit coupling, which would split Au 5d and Sn 5p."], "structure": {"cell": {"a": 7.634, "c": 4.55}, "sites": [["La", "3f", 0.4, 0, 0], ["Au", "1a", 0, 0, 0], ["Al", "3g", 0.783, 0, 0.5], ["Sn", "2d", "1/3", "2/3", 0.5]], "relaxed_in": "r²SCAN", "starting_structure": "a calculated one from the Alexandria database"}, "values": {"filled_shells": {"La 5d": {"electrons_per_atom": 2.3, "centre_eV": -2.27, "lower_mark_eV": -6.6, "upper_mark_eV": -0.3}, "La 4f": {"electrons_per_atom": 0.2, "centre_eV": -1.71, "lower_mark_eV": -5.2, "upper_mark_eV": -0.2}, "Au 5d": {"electrons_per_atom": 9.5, "centre_eV": -5.55, "lower_mark_eV": -6.2, "upper_mark_eV": -4.4}, "Al 3p": {"electrons_per_atom": 2.1, "centre_eV": -3.01, "lower_mark_eV": -7.2, "upper_mark_eV": -0.7}, "Sn 5s": {"electrons_per_atom": 1.3, "centre_eV": -7.48, "lower_mark_eV": -8.3, "upper_mark_eV": -4.3}, "Sn 5p": {"electrons_per_atom": 2.7, "centre_eV": -2.26, "lower_mark_eV": -4.5, "upper_mark_eV": -0.9}}, "states_at_the_fermi_level_per_eV_per_atom": 0.48, "mean_states_per_eV_per_atom_in_ranges_from_the_fermi_level": {"−1.5 to 0 eV": 0.5, "−0.3 to 0 eV": 0.52, "0 to 0.3 eV": 0.4, "0 to 1.5 eV": 0.69}, "shares_at_the_fermi_level_percent": {"La 5d": 47, "Al 3p": 20, "Sn 5p": 13, "La 4f": 6, "Au 5d": 4, "Sn 5s": 1, "the rest": 9}, "states_at_the_fermi_level_per_eV_per_atom_of_its_element": {"La 5d": 0.68, "La 4f": 0.083, "Au 5d": 0.17, "Al 3p": 0.28, "Sn 5s": 0.023, "Sn 5p": 0.29}}, "ground_state": {"method": "r²SCAN", "program": "our DFT code", "energy_above_hull_meV_per_atom": 113, "magnetic_order": "none"}, "notes_on_the_results": {"notes": ["Within 1.5 eV of the Fermi level the density of states, per eV and atom and averaged over about 0.1 eV, is highest (1.22) at +1.40 eV. Within 1.5 eV of the Fermi level it is lowest (0.25) at −0.80 eV."]}, "run_times": {"this_property": ["Our DFT code, r²SCAN single point with density of states (9 atoms, 288 k-points, 1,500-point k-mesh for the density of states): 24 s on 16 vCPUs (AMD EPYC)."]}}